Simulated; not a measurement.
{"property": "adsorption energy beyond DFT", "adsorbate": "NH3", "adsorbate_name": "ammonia", "adsorbate_formula": "H3N", "surface": "bare Ru(0001)", "series": ["Adsorption of the hydrides of C, N, O and F on bare Ru(0001), changing the element", "Adsorption of the hydrides of group 15 on bare Ru(0001), changing the element", "Adsorption of ammonia and the methylamines on bare Ru(0001), changing the number of methyl groups", "Adsorption of ammonia and the primary amines, RNH2, on bare Ru(0001), changing the group R", "Adsorption of NHx on bare Ru(0001), changing the number of H", "Adsorption of NH3 on the close-packed faces of bare metals, changing the metal", "Adsorption of NH3 on the metals, nitrides and oxides that meet in selective deposition, changing the surface", "Adsorption of NH3 on Ru(0001), changing how the surface is ended"], "definition": "The energy of the slab with one adsorbate, less those of the relaxed clean slab and the free adsorbate, so that a negative one means binding. It has no zero-point, thermal or spin–orbit term.", "slab": "The slab was cut from the bulk crystal, with 4 atomic layers. The lowest 2 are held at the bulk's places. Its cell has 64 Ru, and one adsorbate on one side, which is 0.99 per nm².", "structures": "A value beyond DFT is from single points on r²SCAN+rVV10's lattice and structures, and not at its own minimum. The structure with the adsorbate is the lowest found in which it stays whole, from poses that learned potentials proposed. Its N is bonded to 1 Ru of the surface.", "methods": {"RPA": "Exact exchange and the RPA's correlation on PBEsol's orbitals, with PAW, cutoffs of 570 eV for the orbitals and 200 eV for the response, and the DFT code's own corrections for that cutoff and for the mesh. It takes the whole slab, without spin, in a cell 22 Å high, with a shifted 2×2 mesh, and the free adsorbate in a box. The slab has Fermi–Dirac smearing of 0.1 eV.", "the functionals": "Plane-wave PAW DFT, with a dipole correction and Gaussian smearing of 0.2 eV, extrapolated to none. r²SCAN+rVV10 relaxed the slabs at a cutoff of 570 eV with a shifted 2×2 mesh, and their energies are single points with a shifted 3×3 mesh. rev-vdW-DF2, vdW-DF2 and RPBE each relaxed the lowest structure and its references again, with no search of its own (so a looser form may be lower in it) and with the slab scaled to its own lattice, at 510 eV (570 for vdW-DF2). The free adsorbate is in a box, at Γ with 0.01 eV of smearing. The DFT code's cutoffs are the middle of a smooth edge, and its single points have its search for lower electronic states. The slab's runs have no spin."}, "known_errors": {"beyond DFT": "Against 16 measured energies of NH₃ and small organic molecules on Cu, Ag, Au and Pt, RPA erred by 0.12 eV (18%) on average, and missed our marks for changes between like cases; r²SCAN+rVV10 erred by 0.22 eV (31%) in the same cases. In tests of convergence alone, a finer mesh or a higher response cutoff moved the RPA by 0.01 eV (1%) on average.", "the functionals": "Against 16 measured energies of NH₃ and small organic molecules on Cu, Ag, Au and Pt, r²SCAN+rVV10 failed our check. It missed them by 0.22 eV on average (31% of their mean), always binding too strongly, and changes between like cases by 0.22 eV (42%). The other methods' errors in the energies were 11% in rev-vdW-DF2, 34% in vdW-DF2 and 55% in RPBE (4 cases). Against the RPA on its own structures, on Cu, Ru, Mo and TiN, r²SCAN+rVV10 bound molecules more strongly by 0.42 eV on average (44%, in 38 cases), and atoms and radicals by 0.45 eV (12%, in 17). rev-vdW-DF2 did so by 21% and 13%. In 70 random cases, two searches that were at least as thorough as this one differed by over 0.05 eV in five (by up to 1.2 eV, or about 50%), and in a sixth only one of them found a minimum with the molecule whole. So a lower structure is missed in a few per cent or more. In 25 cases, 1.3 to 2 times the area moved the energy by 0.02 eV on average (1%), and 0.19 at most. On ten metallic faces two more held layers moved CO's and O's energies by 0.06 eV on average (2%), and by 0.13 at most."}, "adsorption_energy_eV": {"RPA": -1.08, "r²SCAN+rVV10": -1.3, "rev-vdW-DF2": -1.19, "vdW-DF2": -0.9, "RPBE": -0.68}, "agreement": "All the methods agree on the sign.", "structure": {"about": "In Å, from the slab's nearest atom, with z along the outward normal.", "cell_ang": [[10.788, 0.0, 0.0], [-5.394, 9.343, 0.0], [0.0, 0.0, 23.0]], "adsorbate": ["N 0.00 0.00 2.20", "H 0.82 -0.49 2.55", "H 0.01 0.95 2.55", "H -0.83 -0.47 2.55"], "nearest_atoms_of_the_slab": ["Ru 0.00 0.00 0.00", "Ru 1.36 -2.36 -0.07", "Ru -2.72 0.00 -0.07", "Ru 1.36 2.36 -0.07", "Ru 2.72 0.00 -0.07", "Ru -1.36 -2.36 -0.07", "Ru -1.36 2.36 -0.07", "Ru 4.04 -2.33 -0.05", "Ru -4.04 -2.33 -0.05", "Ru 0.00 4.66 -0.05"]}, "run_times": ["the RPA on PBEsol's orbitals, in the DFT code, 2 runs (64 to 68 atoms): 150 to 155 s each on one H200.", "the RPA on PBEsol's orbitals, for the free adsorbate, in the DFT code (4 atoms): 13 s on one H100."]}